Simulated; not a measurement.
{"formula": "Ni9Ga2Ge", "space_group": "P4/mmm", "property": "orbital make-up of the electronic states", "method": {"name": "r²SCAN, with Löwdin's projections of the states", "program": "our DFT code", "known_error": "In our tests on 61 crystals, our DFT code and VASP agreed within 0.05 eV on a centre and 1 point on a share nine times in ten, but another choice of orbitals often changes a share by 10 to 60% of itself, and typically moves a centre by 0.1 eV, or by 0.3 for an early metal's d and 0.7 for a metal's p."}, "notes": ["Our DFT code projects the states on free atoms' orbitals, made orthogonal by Löwdin's method, and our own script averages over energy, so counts and shares are approximate.", "A shell's centre is the mean energy of the middle 80% of its filled states, over all its element's atoms, and its marks are the means around their 10% and 90% points. Its count includes its share of the bonds, so a formally empty shell has one too.", "Energies are from the Fermi level, and states are counted down to −12 eV, or −17 for Ga 4s, Ga 4p, Ge 4s and Ge 4p. A shell may have gaps between its marks, so its centre is a mean and needn't be a level. Weight in a distant band can pull a mark far out, and the centre too.", "Densities of states are of both spins, and are converged to about 5%, except beside narrow peaks and in dips. Those at the Fermi level are averaged over about 0.1 eV, so beside a steep edge they take in its tail.", "The rest of the states lies in shells that aren't named, such as most elements' outer s, or in no orbital, as between the atoms. Most metals' empty p shells aren't projected on, so their neighbours' counts and shares take in part of that weight."], "caution": "The crystal's structure or ground state is in some doubt; see the notes after the results.", "values": {"filled_shells": {"Ni 3d": {"electrons_per_atom": 8.8, "centre_eV": -2.01, "lower_mark_eV": -3.9, "upper_mark_eV": -0.7}, "Ga 4s": {"electrons_per_atom": 1.3, "centre_eV": -7.4, "lower_mark_eV": -9.8, "upper_mark_eV": -2.0}, "Ga 4p": {"electrons_per_atom": 2.5, "centre_eV": -4.35, "lower_mark_eV": -7.5, "upper_mark_eV": -1.8}, "Ge 4s": {"electrons_per_atom": 1.5, "centre_eV": -9.69, "lower_mark_eV": -11.8, "upper_mark_eV": -2.9}, "Ge 4p": {"electrons_per_atom": 3.0, "centre_eV": -4.95, "lower_mark_eV": -7.3, "upper_mark_eV": -2.2}}, "states_at_the_fermi_level_per_eV_per_atom": 0.55, "mean_states_per_eV_per_atom_in_ranges_from_the_fermi_level": {"−1.5 to 0 eV": 1.95, "−0.3 to 0 eV": 0.53, "0 to 0.3 eV": 0.59, "0 to 1.5 eV": 0.44}, "shares_at_the_fermi_level_percent": {"Ni 3d": 88, "Ga 4p": 3, "Ga 4s": 3, "Ge 4p": 2, "the rest": 5}, "states_at_the_fermi_level_per_eV_per_atom_of_its_element": {"Ni 3d": 0.65, "Ga 4s": 0.092, "Ga 4p": 0.096, "Ge 4s": 0.03, "Ge 4p": 0.12}}, "structure": {"cell": {"a": 3.536, "c": 10.618}, "sites": [["Ni", "1a", 0, 0, 0], ["Ni", "2e", 0, 0.5, 0.5], ["Ni", "2g", 0, 0, 0.3325], ["Ni", "4i", 0, 0.5, 0.1658], ["Ga", "2h", 0.5, 0.5, 0.3339], ["Ge", "1c", 0.5, 0.5, 0]], "relaxed_in": "r²SCAN", "starting_structure": "a calculated one from the Alexandria database"}, "ground_state": {"method": "r²SCAN", "program": "our DFT code", "energy_above_hull_meV_per_atom": 0, "magnetic_order": "ferromagnetic"}, "notes_on_the_results": {"notes": ["Within 1.5 eV of the Fermi level the density of states, per eV and atom and averaged over about 0.1 eV, is highest (3.09) at −1.35 eV. It stays above half of that from −1.78 to −0.53 eV, which reaches beyond those 1.5 eV. Within 1.5 eV of the Fermi level it is lowest (0.33) at the upper end of that range.", "The remaining notes are on the crystal's structure and ground state.", "DFT often gives a metal weak moments that the real one lacks, so this one's may not be real."]}, "run_times": {"this_property": ["Our DFT code, r²SCAN single point with density of states (12 atoms, 400 k-points, 2,527-point k-mesh for the density of states, spin-polarised): 54 s on 16 vCPUs (AMD EPYC)."]}}